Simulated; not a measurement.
{"formula": "La2O3", "space_group": "Ia-3", "property": "point defect", "of": {"defect": "S on O's site"}, "method": {"name": "r²SCAN supercell at one k-point, searched from several starting structures in PBEsol, corrected for its size, and set against HSE06's band edges, with the energies of the states that are stable or nearly so from a larger supercell of 160 atoms", "program": "VASP 6.6.1, with our DFT code for the band edges and the permittivity, and pydefect 0.10.1 for the correction", "known_error": "This sort of defect wasn't checked systematically, but donors' levels deeper than 0.1 eV were 0.4 eV from measured ones on average, and anion vacancies' 0.6 eV; formation energies were 0.5 eV off for Schottky and Frenkel pairs, nearly all in halides, and a like calculation of neutral oxygen vacancies was 0.8 eV off; those tests had no larger supercell."}, "notes": ["The remaining notes are on the crystal's structure and ground state.", "The gap in r²SCAN is typically 20 to 30% too narrow, by our tests."], "caution": "Some of these results are doubtful; see the notes after them.", "values": {"host_band_gap_eV": 4.92, "stable_charges": [4, 2, 0, -1], "further_charges_may_be_stable": true, "transition_levels": [{"charges": "+4/+2", "above_valence_band_eV": 1.18, "below_conduction_band_eV": 3.74}, {"charges": "+2/0", "above_valence_band_eV": 1.7, "below_conduction_band_eV": 3.22}, {"charges": "0/-1", "above_valence_band_eV": 4.45, "below_conduction_band_eV": 0.47}], "formation_energy_with_fermi_level_at_valence_band_top_eV": {"+4": -3.87, "+3": -1.93, "+2": -1.5, "+1": 0.6, "0": 1.9, "-1": 6.35}, "formation_energy_with_fermi_level_in_mid_gap_eV": 1.9, "growth_for_these_energies": {"favours_the_defect": "most", "chemical_potentials_from_elements_at_0_K_eV": {"S": -1.23, "O": -2.33}, "in_equilibrium_with": ["solid La₂O₂S from the Materials Project"]}, "unpaired_electrons": {"+4": 0, "+2": 0, "0": 0, "-1": 1}, "capture_of_a_carrier": {"charge_before": 2, "captures": "electron", "zero_phonon_line_eV": 2.81, "relaxation_energy_eV": 2.03, "mean_phonon_energy_meV": 43, "huang_rhys_factor": 46.8, "classical_barrier_to_nonradiative_capture_eV": 0.08, "emission_peak_if_radiative_eV": null, "emission_width_at_300_K_eV": null}}, "structure": {"cell": {"a": 11.379}, "sites": [["La", "8a", 0, 0, 0], ["La", "24d", 0.2789, 0, 0.25], ["O", "48e", 0.102, 0.1393, 0.6285]], "relaxed_in": "r²SCAN", "starting_structure": "a calculated one from the Materials Project"}, "ground_state": {"method": "r²SCAN", "program": "our DFT code", "energy_above_hull_meV_per_atom": 0, "magnetic_order": "none"}, "notes_on_the_results": {"notes": ["Charges from +4 to −2 were calculated, in a supercell of 80 atoms whose images lie 11.4 Å apart. There, at one mean-value k-point, away from Γ, VASP relaxed 44 defect structures with PBEsol, and then, with r²SCAN, the best at each charge that the defect held. A relaxation stops, often at its first step in the second functional, once it is predicted to gain under 4 meV more in the first or 8 meV in the second, and that gain is counted. One that runs out of steps may have up to 50 meV left. The size correction (after Kumagai and Oba) uses a static permittivity of 17.3.", "Aligned by the mean electrostatic potential, HSE06's valence-band top lies 0.67 eV below r²SCAN's, and its conduction-band bottom 0.35 eV above r²SCAN's, whose gap is 3.90 eV with the supercell's settings. Unless it is said below, a deep level stays put while those edges move, so its depth changes by that edge's shift.", "With r²SCAN, VASP also relaxed the states that are stable or nearly so in a larger supercell, of 160 atoms whose images lie 16.1 Å apart, and corrected them likewise. That changed their energies by +0.13 eV at +4, +0.08 eV at +3, 0.00 eV at +2, −0.03 eV at +1, −0.04 eV at 0 and +0.02 eV at −1. The results include those changes, while the structures, the relaxation that follows a capture and any other state's energy are the first cell's. Counting from the valence-band top, the first cell alone gave (+4/+2) at 1.24 eV; (+2/0) at 1.72 eV; (0/−1) at 4.40 eV.", "The level (+4/+2) takes more than one electron at once (negative U), and there the charge +3 lies 0.76 eV higher. The level (+2/0) takes more than one electron at once (negative U), and there the charge +1 lies 0.41 eV higher.", "At a charge of 0, it has 4 La at 2.68 to 2.96 Å and 2 O at 3.16 Å, where O had 4 La at 2.42 to 2.50 Å and 1 O at 3.09 Å, and lies 0.5 Å off the site. At a charge of −1, with one unpaired electron and 81% of the atoms' spin on four La, it has 4 La at 2.66 to 2.96 Å and 2 O at 3.17 Å, where O had 4 La at 2.42 to 2.50 Å and 1 O at 3.09 Å, and lies 0.5 Å off the site. At a charge of +2, it has 1 O at 1.70 Å, where O had 4 La at 2.42 to 2.50 Å (of which 4 La are now 2.80 to 4.39 Å away), and lies 1.8 Å off the site. At a charge of +4, it has 2 O at 1.62 Å, where O had 4 La at 2.42 to 2.50 Å (of which 4 La are now 3.05 to 5.05 Å away), and lies 2.4 Å off the site.", "At a charge of +2 the defect can capture an electron from the conduction-band bottom, which frees 2.81 eV. The atoms then move, by 4.5 amu^½ Å in mass-weighted distance, and give 2.03 eV to phonons, so the emission peaks at 0.78 eV. Of that relaxation, 0.31 eV is the correction for the cell's size, mostly for the ions' polarisation beyond it. The motion and its forces are only those within the cell. By the forces that set off that motion, the phonons' mean energy is 43 meV, and so the Huang–Rhys factor is 47. That makes the band 0.70 eV wide at half its height in the cold, and 0.85 eV at 300 K. The two states' parabolas cross 0.08 eV up, which is the classical barrier to capture without light. Any error in HSE06's gap passes into these energies. This capture is at the level (+2/+1), 2.11 eV above the valence-band top and 2.81 eV below the conduction-band bottom. That isn't among the levels above, since the state at a charge of +1 misses being stable by 0.41 eV where it comes nearest. In that state, with one unpaired electron and 82% of the atoms' spin on one O and one S, it has 1 O at 2.37 Å and 3 La at 2.73 to 2.88 Å, where O had 4 La at 2.42 to 2.50 Å (of which 1 La is now 3.95 Å away), and lies 1.4 Å off the site. Stiff modes rule the phonons' mean energy, so the Huang–Rhys factor is a lower bound. By these energies so much of what the capture frees goes to phonons that it would hardly give light, so its peak and width are only for information. In our tests in GaN, this method's emission peaks were 0.15 to 0.9 eV too low.", "Much of the conduction-band bottom lies on La, whose 4f levels r²SCAN misplaces, so the defect's levels are less sure than usual.", "O₂ is taken as no richer than at 1000 K and 1 bar, and all else is at 0 K. With the Fermi level less than 0.97 eV above the valence-band top its energy is below zero, so it would form until it had pushed the Fermi level back.", "The size correction reaches 1.8 eV in the first supercell, so the energy at a charge of +4 is less sure. No charge more positive than +4 was calculated, though it may reach one, so a level may be missing, and the formation energy too high. At a charge of +4 it has moved so far that it is really an interstitial beside a vacancy. An electron that might trap itself beside it wasn't sought. Only the nearest neighbours are listed, so longer bonds may be left out. HSE06 often makes so wide a gap too narrow, by a few tenths of an eV or, in the widest, by over 2 eV, so levels may lie further from one edge or both than is given, and one just inside the true gap may be missed. The edges' error also passes into the formation energies of charged states, and of those with a shallow or localised carrier.", "Another form of this crystal is 3 meV per atom lower, so this one may be unstable to a distortion that this supercell can't hold."]}, "run_times": {"this_property": ["Our DFT code, r²SCAN single point (40 atoms, 3×3×3 k-mesh): 14 s on 4 vCPUs (AMD EPYC).", "Our DFT code, HSE06 single point with band energies (40 atoms, 2×2×2 k-mesh, bands at 2 k-points): 3.7 min on 16 vCPUs (AMD EPYC).", "Our DFT code, r²SCAN single point with band energies (40 atoms, 3×3×3 k-mesh, bands at 4 k-points): 11 s on 16 vCPUs (AMD EPYC).", "Our DFT code, r²SCAN DFPT Γ-point phonons, permittivity and Born charges with their ground state (40 atoms, 3×3×3 k-mesh, further k-points of its own for the field's response): 2.3 min on 16 vCPUs (AMD EPYC).", "pydefect, finite-size charge corrections, 54 runs: 1 to 3 s each on 4 vCPUs, summing to 2.1 min.", "Its runs, timed or not, include those on the perfect crystal, and any on an element, but not those behind its hull of competing phases."]}}